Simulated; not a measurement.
{"formula": "Rb5AgAs2", "space_group": "P6_3/mmc", "property": "electric field gradients and quadrupole couplings", "method": {"name": "r²SCAN+rVV10", "program": "dft", "known_error": "In our tests on 74 crystals, 83 quadrupole couplings of various elements lay typically 10% from the measured ones, and within 25% four times in five, though small ones can be far off."}, "notes": ["The gradients are for atoms at rest. Vzz is the tensor's principal value of largest size. A coupling is the size of eQVzz/h, for the isotope's tabulated quadrupole moment Q (Stone, IAEA, INDC(NDS)-0833, 2021). A site's number counts its element's sites in the structure's order."], "caution": "The crystal's structure or ground state is in some doubt; see the notes after the results.", "structure": {"cell": {"a": 5.965, "c": 19.767}, "sites": [["Rb", "2c", "1/3", "2/3", 0.25], ["Rb", "4e", 0, 0, 0.1462], ["Rb", "4f", "1/3", "2/3", 0.0501], ["Ag", "2d", "1/3", "2/3", 0.75], ["As", "4f", "1/3", "2/3", 0.6232]], "relaxed_in": "r²SCAN+rVV10", "starting_structure": "a calculated one, made by putting other elements into a structure from the Materials Project or the Crystallography Open Database and relaxing it with the learned potential PET-OMat"}, "values": {"sites": {"Rb1": {"Vzz_1e21_V_per_m2": 2.85, "asymmetry": 0.0, "isotope": "87Rb", "quadrupole_coupling_size_MHz": 9.21, "highest_NQR_line_MHz": 4.61}, "Rb2": {"Vzz_1e21_V_per_m2": 9.79, "asymmetry": 0.0, "isotope": "87Rb", "quadrupole_coupling_size_MHz": 31.6, "highest_NQR_line_MHz": 15.8}, "Rb3": {"Vzz_1e21_V_per_m2": -1.2, "asymmetry": 0.0, "isotope": "87Rb", "quadrupole_coupling_size_MHz": 3.87, "highest_NQR_line_MHz": 1.93}, "Ag": {"Vzz_1e21_V_per_m2": -22.5, "asymmetry": 0.0}, "As": {"Vzz_1e21_V_per_m2": 5.83, "asymmetry": 0.0, "Vzz_axis": "along c (towards a neighbouring Ag)", "isotope": "75As", "quadrupole_coupling_size_MHz": 43.8, "highest_NQR_line_MHz": 21.9}}}, "ground_state": {"method": "r²SCAN+rVV10", "program": "dft", "energy_above_hull_meV_per_atom": 6, "magnetic_order": "none"}, "notes_on_the_results": {"notes": ["By Löwdin's projections, As's p orbital along the axis of Vzz holds 1.44 electrons, and the two across it 1.61 each on average. These counts move charge from anions to cations, so they compare only between sites with like neighbours, and to about 0.03 electron. In our tests an imbalance of under 0.2 electron followed the gradient poorly.", "The remaining notes are on the crystal's structure and ground state.", "The crystal lies 6 meV per atom above another structure of this formula, one from Alexandria in space group R-3m.", "In r²SCAN+rVV10, a gap as narrow as this crystal's is often half the real one, or less."]}, "run_times": {"this_property": ["r²SCAN+rVV10 single point with electric field gradients (16 atoms, 98 k-points): 37 s on 4 vCPUs (Intel Xeon).", "r²SCAN+rVV10 single point (16 atoms, 98 k-points): 37 s on 4 vCPUs (Intel Xeon).", "Together these used 4.9 vCPU-minutes."]}}